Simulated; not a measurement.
{"material": "amorphous DyLaO₃ on GaN", "family": "amorphous insulators on GaN and silicon carbide", "design": {"channel": "GaN", "host": "La", "guest": "Dy", "share": 0.5, "nitrogen": 0}, "what": "one periodic stack of amorphous DyLaO₃ and GaN(0001), with two interfaces", "formula": "Dy20Ga120La20H18N120O69", "method": "Quenched from the melt with the learned potential PET-MAD, and partly relaxed in r²SCAN (our DFT code) with the channel's inner planes held. The barriers use this stack's line-up, HSE06 edges for the channel, and dielectric-dependent PBE0 edges for the vibrating glass. The channel is two mirrored halves, whose backs are capped with hydrogen and face each other across a gap.", "check_against_measurements": {"summary": "Barriers for holes were compared with 18 photoemission values from three groups, mostly of simple oxides on GaN. A change of insulator within one group's values was 0.63 eV off, against 1.03 eV for predicting no change, but among the metal oxides alone it was hardly better than predicting no change. Barriers for electrons failed the same check (1.6 eV off, no better than no change), and oxynitrides, the interface's own dipole and the other properties are unchecked.", "properties": {"barrier for holes": {"bar": "missed, with an error in a change of 0.63 eV, where 0.5 was allowed and predicting no change gives 1.03", "least_change_taken_as_resolved": "0.65 eV"}}, "failed": {"barrier for electrons": "an error in a change of 1.63 eV, against a bar of 0.50 and 1.60 for predicting no change"}}, "known_limit": "Against 12 measured cases on GaN and SiC, ten of this method's conduction edges were within about 0.8 eV, as often high as low. MgO's was about 3 eV too low, and that of an oxide of Al and Ti 1.5 eV too high. So a change in the barrier for electrons between insulators was no better than predicting none. Where our DFT code holds a lanthanide's 4f shell in the core, it uses pslibrary's PAW files with an added f projector. That projector was set by agreement with VASP, so a repeat in VASP isn't wholly independent.", "caveats": ["The learned potential treated Dy as Y. DFT has Dy with its 4f shell in the core, so the edges leave out any 4f levels.", "By our own rule, a cell is partly crystallised if its cations' strongest Bragg peak is over half a perfect crystal's. Glassy ones have 0.15 to 0.4 of it, and some lie between.", "The hybrid's gaps of these glasses can miss those of real films by about 2 eV either way. Silica's is 9.9 eV against a measured 8.9 (Afanas'ev and Stesmans, 2000), and MgO's barriers on GaN are 2.3 eV for holes and 0.1 for electrons, against a measured 1.2 and 2.8 (Supardan and colleagues, 2019)."], "against_photoemission": "This very pair wasn't compared. In the check's La₂O₃ on GaN, the barrier for holes is 0.97 eV below one group's measured value. This design may miss by another amount.", "quench_ps": 13.8, "partly_crystallised": false, "strongest_bragg_peak_of_the_cations": 0.377, "barriers_ev": {"electrons": 1.829, "holes": 0.299}, "r2scan_gap_at_one_k_point_ev": 2.117, "largest_force_left_ev_angstrom": 0.15, "structure_from_learned_potential": {"lattice_angstrom": [[9.567, 5.524, 0.0], [-9.567, 5.524, 0.0], [0.0, 0.0, 49.37]], "sites_fractional": [["Ga", 0.013, 0.5052, 0.5687], ["Ga", 0.1693, 0.8337, 0.5719], ["Ga", 0.0057, 0.0024, 0.5691], ["Ga", 0.1767, 0.3367, 0.5686], ["Ga", 0.3449, 0.6692, 0.5683], ["Ga", 0.3352, 0.1661, 0.56], ["Ga", 0.5051, 0.5033, 0.5587], ["Ga", 0.6767, 0.8342, 0.5711], ["Ga", 0.5092, 0.996, 0.5693], ["Ga", 0.6619, 0.3239, 0.5675], ["Ga", 0.8356, 0.657, 0.5709], ["Ga", 0.8374, 0.1677, 0.5685], ["N", 0.1781, 0.6739, 0.5558], ["N", 0.3393, 1.0, 0.5565], ["N", 0.1701, 0.1684, 0.5541], ["N", 0.3369, 0.5004, 0.5535], ["N", 0.5109, 0.8326, 0.5552], ["N", 0.5015, 0.334, 0.5531], ["N", 0.675, 0.6676, 0.5555], ["N", 0.8391, 0.0013, 0.5557], ["N", 0.6696, 0.1626, 0.5546], ["N", 0.8355, 0.4925, 0.556], ["N", 0.0013, 0.8301, 0.5571], ["N", 0.0083, 0.3345, 0.556], ["Ga", 0.1679, 0.6679, 0.5163], ["Ga", 0.3337, 0.9963, 0.5155], ["Ga", 0.1643, 0.1666, 0.5145], ["Ga", 0.3309, 0.5001, 0.5141], ["Ga", 0.502, 0.8332, 0.5161], ["Ga", 0.5017, 0.3331, 0.5131], ["Ga", 0.6716, 0.6711, 0.5151], ["Ga", 0.8337, 0.0003, 0.5163], ["Ga", 0.6672, 0.1654, 0.5156], ["Ga", 0.8343, 0.4996, 0.5163], ["Ga", 0.0005, 0.8328, 0.517], ["Ga", 0.0002, 0.3334, 0.5162], ["N", 0.0, 0.5, 0.5027], ["N", 0.1667, 0.8333, 0.5027], ["N", 0.0, 0.0, 0.5027], ["N", 0.1667, 0.3333, 0.5027], ["N", 0.3333, 0.6667, 0.5027], ["N", 0.3333, 0.1667, 0.5027], ["N", 0.5, 0.5, 0.5027], ["N", 0.6667, 0.8333, 0.5027], ["N", 0.5, 0.0, 0.5027], ["N", 0.6667, 0.3333, 0.5027], ["N", 0.8333, 0.6667, 0.5027], ["N", 0.8333, 0.1667, 0.5027], ["Ga", 0.0, 0.5, 0.4631], ["Ga", 0.1667, 0.8333, 0.4631], ["Ga", 0.0, 0.0, 0.4631], ["Ga", 0.1667, 0.3333, 0.4631], ["Ga", 0.3333, 0.6667, 0.4631], ["Ga", 0.3333, 0.1667, 0.4631], ["Ga", 0.5, 0.5, 0.4631], ["Ga", 0.6667, 0.8333, 0.4631], ["Ga", 0.5, 0.0, 0.4631], ["Ga", 0.6667, 0.3333, 0.4631], ["Ga", 0.8333, 0.6667, 0.4631], ["Ga", 0.8333, 0.1667, 0.4631], ["N", 0.1667, 0.6667, 0.4501], ["N", 0.3333, 1.0, 0.4501], ["N", 0.1667, 0.1667, 0.4501], ["N", 0.3333, 0.5, 0.4501], ["N", 0.5, 0.8333, 0.4501], ["N", 0.5, 0.3333, 0.4501], ["N", 0.6667, 0.6667, 0.4501], ["N", 0.8333, 1.0, 0.4501], ["N", 0.6667, 0.1667, 0.4501], ["N", 0.8333, 0.5, 0.4501], ["N", 0.0, 0.8333, 0.4501], ["N", 1.0, 0.3333, 0.4501], ["Ga", 0.1667, 0.6667, 0.4105], ["Ga", 0.3333, 1.0, 0.4105], ["Ga", 0.1667, 0.1667, 0.4105], ["Ga", 0.3333, 0.5, 0.4105], ["Ga", 0.5, 0.8333, 0.4105], ["Ga", 0.5, 0.3333, 0.4105], ["Ga", 0.6667, 0.6667, 0.4105], ["Ga", 0.8333, 1.0, 0.4105], ["Ga", 0.6667, 0.1667, 0.4105], ["Ga", 0.8333, 0.5, 0.4105], ["Ga", 0.0, 0.8333, 0.4105], ["Ga", 1.0, 0.3333, 0.4105], ["N", 0.0, 0.5, 0.3975], ["N", 0.1667, 0.8333, 0.3975], ["N", 0.0, 0.0, 0.3975], ["N", 0.1667, 0.3333, 0.3975], ["N", 0.3333, 0.6667, 0.3975], ["N", 0.3333, 0.1667, 0.3975], ["N", 0.5, 0.5, 0.3975], ["N", 0.6667, 0.8333, 0.3975], ["N", 0.5, 0.0, 0.3975], ["N", 0.6667, 0.3333, 0.3975], ["N", 0.8333, 0.6667, 0.3975], ["N", 0.8333, 0.1667, 0.3975], ["Ga", 0.0, 0.5, 0.3579], ["Ga", 0.1667, 0.8333, 0.3579], ["Ga", 0.0, 0.0, 0.3579], ["Ga", 0.1667, 0.3333, 0.3579], ["Ga", 0.3333, 0.6667, 0.3579], ["Ga", 0.3333, 0.1667, 0.3579], ["Ga", 0.5, 0.5, 0.3579], ["Ga", 0.6667, 0.8333, 0.3579], ["Ga", 0.5, 0.0, 0.3579], ["Ga", 0.6667, 0.3333, 0.3579], ["Ga", 0.8333, 0.6667, 0.3579], ["Ga", 0.8333, 0.1667, 0.3579], ["N", 0.1667, 0.6667, 0.3449], ["N", 0.3333, 1.0, 0.3449], ["N", 0.1667, 0.1667, 0.3449], ["N", 0.3333, 0.5, 0.3449], ["N", 0.5, 0.8333, 0.3449], ["N", 0.5, 0.3333, 0.3449], ["N", 0.6667, 0.6667, 0.3449], ["N", 0.8333, 1.0, 0.3449], ["N", 0.6667, 0.1667, 0.3449], ["N", 0.8333, 0.5, 0.3449], ["N", 0.0, 0.8333, 0.3449], ["N", 1.0, 0.3333, 0.3449], ["H", 0.3333, 1.0, 0.3243], ["H", 0.1667, 0.1667, 0.3243], ["H", 0.3333, 0.5, 0.3243], ["H", 0.5, 0.8333, 0.3243], ["H", 0.6667, 0.6667, 0.3243], ["H", 0.6667, 0.1667, 0.3243], ["H", 0.8333, 0.5, 0.3243], ["H", 0.0, 0.8333, 0.3243], ["H", 1.0, 0.3333, 0.3243], ["Ga", 0.0001, 0.4997, 0.9988], ["Ga", 0.1668, 0.832, 0.0072], ["Ga", 0.0045, 0.999, 0.0009], ["Ga", 0.1671, 0.3298, 0.9996], ["Ga", 0.3343, 0.6653, 0.9987], ["Ga", 0.3372, 0.1693, 0.9994], ["Ga", 0.5, 0.4998, 0.997], ["Ga", 0.6681, 0.8331, 0.9993], ["Ga", 0.4988, 0.995, 0.9992], ["Ga", 0.6669, 0.3303, 0.9999], ["Ga", 0.8302, 0.6621, 0.0001], ["Ga", 0.8334, 0.1653, 0.0071], ["N", 0.1665, 0.6641, 0.0131], ["N", 0.3344, 0.0003, 0.0131], ["N", 0.1694, 0.1658, 0.0133], ["N", 0.3327, 0.4979, 0.0121], ["N", 0.5006, 0.8308, 0.0127], ["N", 0.5027, 0.3352, 0.0125], ["N", 0.6657, 0.6658, 0.0125], ["N", 0.8366, 0.9992, 0.0134], ["N", 0.6644, 0.1622, 0.0136], ["N", 0.8341, 0.4976, 0.0129], ["N", 0.9977, 0.8288, 0.0139], ["N", 0.0011, 0.334, 0.013], ["Ga", 0.1671, 0.6646, 0.0532], ["Ga", 0.3353, 0.0022, 0.0532], ["Ga", 0.1677, 0.1672, 0.0526], ["Ga", 0.3344, 0.5, 0.0518], ["Ga", 0.5, 0.8327, 0.0522], ["Ga", 0.5005, 0.3348, 0.052], ["Ga", 0.6655, 0.6657, 0.052], ["Ga", 0.8332, 0.9979, 0.0535], ["Ga", 0.6648, 0.1664, 0.0534], ["Ga", 0.8335, 0.4997, 0.0523], ["Ga", 0.998, 0.8323, 0.0536], ["Ga", 0.0022, 0.3353, 0.0532], ["N", 0.0, 0.5, 0.0656], ["N", 0.1667, 0.8333, 0.0656], ["N", 0.0, 0.0, 0.0656], ["N", 0.1667, 0.3333, 0.0656], ["N", 0.3333, 0.6667, 0.0656], ["N", 0.3333, 0.1667, 0.0656], ["N", 0.5, 0.5, 0.0656], ["N", 0.6667, 0.8333, 0.0656], ["N", 0.5, 0.0, 0.0656], ["N", 0.6667, 0.3333, 0.0656], ["N", 0.8333, 0.6667, 0.0656], ["N", 0.8333, 0.1667, 0.0656], ["Ga", 0.0, 0.5, 0.1052], ["Ga", 0.1667, 0.8333, 0.1052], ["Ga", 0.0, 0.0, 0.1052], ["Ga", 0.1667, 0.3333, 0.1052], ["Ga", 0.3333, 0.6667, 0.1052], ["Ga", 0.3333, 0.1667, 0.1052], ["Ga", 0.5, 0.5, 0.1052], ["Ga", 0.6667, 0.8333, 0.1052], ["Ga", 0.5, 0.0, 0.1052], ["Ga", 0.6667, 0.3333, 0.1052], ["Ga", 0.8333, 0.6667, 0.1052], ["Ga", 0.8333, 0.1667, 0.1052], ["N", 0.1667, 0.6667, 0.1182], ["N", 0.3333, 1.0, 0.1182], ["N", 0.1667, 0.1667, 0.1182], ["N", 0.3333, 0.5, 0.1182], ["N", 0.5, 0.8333, 0.1182], ["N", 0.5, 0.3333, 0.1182], ["N", 0.6667, 0.6667, 0.1182], ["N", 0.8333, 1.0, 0.1182], ["N", 0.6667, 0.1667, 0.1182], ["N", 0.8333, 0.5, 0.1182], ["N", 0.0, 0.8333, 0.1182], ["N", 1.0, 0.3333, 0.1182], ["Ga", 0.1667, 0.6667, 0.1578], ["Ga", 0.3333, 1.0, 0.1578], ["Ga", 0.1667, 0.1667, 0.1578], ["Ga", 0.3333, 0.5, 0.1578], ["Ga", 0.5, 0.8333, 0.1578], ["Ga", 0.5, 0.3333, 0.1578], ["Ga", 0.6667, 0.6667, 0.1578], ["Ga", 0.8333, 1.0, 0.1578], ["Ga", 0.6667, 0.1667, 0.1578], ["Ga", 0.8333, 0.5, 0.1578], ["Ga", 0.0, 0.8333, 0.1578], ["Ga", 1.0, 0.3333, 0.1578], ["N", 0.0, 0.5, 0.1708], ["N", 0.1667, 0.8333, 0.1708], ["N", 0.0, 0.0, 0.1708], ["N", 0.1667, 0.3333, 0.1708], ["N", 0.3333, 0.6667, 0.1708], ["N", 0.3333, 0.1667, 0.1708], ["N", 0.5, 0.5, 0.1708], ["N", 0.6667, 0.8333, 0.1708], ["N", 0.5, 0.0, 0.1708], ["N", 0.6667, 0.3333, 0.1708], ["N", 0.8333, 0.6667, 0.1708], ["N", 0.8333, 0.1667, 0.1708], ["Ga", 0.0, 0.5, 0.2104], ["Ga", 0.1667, 0.8333, 0.2104], ["Ga", 0.0, 0.0, 0.2104], ["Ga", 0.1667, 0.3333, 0.2104], ["Ga", 0.3333, 0.6667, 0.2104], ["Ga", 0.3333, 0.1667, 0.2104], ["Ga", 0.5, 0.5, 0.2104], ["Ga", 0.6667, 0.8333, 0.2104], ["Ga", 0.5, 0.0, 0.2104], ["Ga", 0.6667, 0.3333, 0.2104], ["Ga", 0.8333, 0.6667, 0.2104], ["Ga", 0.8333, 0.1667, 0.2104], ["N", 0.1667, 0.6667, 0.2234], ["N", 0.3333, 1.0, 0.2234], ["N", 0.1667, 0.1667, 0.2234], ["N", 0.3333, 0.5, 0.2234], ["N", 0.5, 0.8333, 0.2234], ["N", 0.5, 0.3333, 0.2234], ["N", 0.6667, 0.6667, 0.2234], ["N", 0.8333, 1.0, 0.2234], ["N", 0.6667, 0.1667, 0.2234], ["N", 0.8333, 0.5, 0.2234], ["N", 0.0, 0.8333, 0.2234], ["N", 1.0, 0.3333, 0.2234], ["H", 0.3333, 1.0, 0.2441], ["H", 0.1667, 0.1667, 0.2441], ["H", 0.3333, 0.5, 0.2441], ["H", 0.5, 0.8333, 0.2441], ["H", 0.6667, 0.6667, 0.2441], ["H", 0.6667, 0.1667, 0.2441], ["H", 0.8333, 0.5, 0.2441], ["H", 0.0, 0.8333, 0.2441], ["H", 1.0, 0.3333, 0.2441], ["La", 0.395, 0.2113, 0.8083], ["O", 0.1468, 0.3101, 0.9627], ["O", 0.0016, 0.8213, 0.7968], ["La", 0.2368, 0.6859, 0.633], ["O", 0.963, 0.029, 0.9085], ["O", 0.6092, 0.1534, 0.6555], ["O", 0.8934, 0.5215, 0.8262], ["O", 0.691, 0.8572, 0.9626], ["O", 0.8945, 0.0271, 0.6521], ["O", 0.6426, 0.267, 0.709], ["La", 0.5197, 0.1074, 0.867], ["Dy", 0.6173, 0.864, 0.8236], ["O", 0.4196, 0.306, 0.6447], ["O", 0.7111, 0.8367, 0.6074], ["La", 0.8819, 0.4959, 0.873], ["O", 0.6684, 0.7395, 0.9082], ["Dy", 0.4041, 0.871, 0.7607], ["Dy", 0.5003, 0.6825, 0.695], ["O", 0.6043, 0.2848, 0.6023], ["O", 0.3976, 0.7815, 0.7184], ["O", 0.7942, 0.481, 0.6692], ["O", 0.5043, 0.969, 0.6059], ["Dy", 0.2148, 0.1684, 0.8752], ["O", 0.26, 0.3261, 0.9071], ["La", 0.9273, 0.8392, 0.6318], ["La", 0.4055, 0.083, 0.6294], ["O", 0.715, 0.7899, 0.7146], ["O", 0.5444, 0.0253, 0.9077], ["O", 0.783, 0.5178, 0.7566], ["Dy", 0.8453, 0.8342, 0.9391], ["O", 0.2029, 0.6539, 0.7805], ["O", 0.9239, 0.7042, 0.9032], ["Dy", 0.0042, 0.5565, 0.7566], ["O", 0.2735, 0.0607, 0.9082], ["O", 0.9622, 0.8233, 0.6808], ["La", 0.1698, 0.7802, 0.8192], ["O", 0.1719, 0.1362, 0.7928], ["O", 0.6783, 0.3163, 0.9633], ["Dy", 0.129, 0.9631, 0.7597], ["O", 0.5133, 0.7733, 0.7841], ["Dy", 0.1516, 0.8497, 0.8875], ["O", 0.8106, 0.0365, 0.7975], ["La", 0.5545, 0.0187, 0.6979], ["O", 0.7973, 0.9934, 0.8577], ["La", 0.7468, 0.5789, 0.8023], ["La", 0.2312, 0.5195, 0.8697], ["Dy", 0.8284, 0.4927, 0.9398], ["O", 0.3101, 0.966, 0.7883], ["O", 0.5871, 0.0406, 0.8283], ["La", 0.3571, 0.5541, 0.7932], ["O", 0.3077, 0.9798, 0.7309], ["O", 0.3728, 0.6466, 0.604], ["Dy", 0.1675, 0.1494, 0.939], ["O", 0.3484, 0.6133, 0.9081], ["O", 0.346, 0.173, 0.9623], ["La", 0.8921, 0.3498, 0.6932], ["O", 0.0381, 0.0357, 0.6052], ["O", 0.0279, 0.7579, 0.7393], ["O", 0.0371, 0.5248, 0.6053], ["O", 0.0887, 0.2567, 0.8563], ["O", 0.7477, 0.7501, 0.8333], ["Dy", 0.5728, 0.353, 0.6769], ["Dy", 0.8837, 0.9716, 0.6964], ["Dy", 0.8294, 0.0914, 0.7532], ["O", 0.9831, 0.3581, 0.6526], ["La", 0.8026, 0.6454, 0.713], ["O", 0.3031, 0.9295, 0.8546], ["O", 0.391, 0.6477, 0.8349], ["O", 0.0485, 0.5488, 0.7147], ["O", 0.831, 0.6581, 0.9627], ["O", 0.6083, 0.0507, 0.7498], ["Dy", 0.6763, 0.9823, 0.6326], ["O", 0.8361, 0.177, 0.606], ["Dy", 0.1699, 0.4829, 0.9382], ["O", 0.4993, 0.5072, 0.9601], ["Dy", 0.9116, 0.1786, 0.8842], ["O", 0.0051, 0.4995, 0.9615], ["O", 0.0162, 0.9823, 0.9646], ["Dy", 0.4012, 0.4837, 0.6286], ["O", 0.0113, 0.4097, 0.9024], ["La", 0.5094, 0.8275, 0.933], ["O", 0.2165, 0.3451, 0.605], ["O", 0.9853, 0.0295, 0.7379], ["Dy", 0.5045, 0.159, 0.937], ["Dy", 0.8269, 0.8303, 0.8751], ["O", 0.786, 0.2618, 0.8632], ["O", 0.4927, 0.45, 0.7939], ["La", 0.7952, 0.2393, 0.816], ["La", 0.8178, 0.4036, 0.6259], ["O", 0.6481, 0.3812, 0.9102], ["O", 0.4059, 0.2479, 0.8536], ["O", 0.3492, 0.5765, 0.6595], ["O", 0.1187, 0.6515, 0.8661], ["La", 0.9786, 0.0007, 0.8187], ["O", 0.6401, 0.302, 0.8011], ["O", 0.5639, 0.5167, 0.6975], ["O", 0.8231, 0.6286, 0.6075], ["O", 0.0556, 0.9382, 0.8607], ["La", 0.5048, 0.494, 0.9169], ["La", 0.6326, 0.2734, 0.7545], ["O", 0.4935, 0.9942, 0.9627], ["O", 0.3218, 0.6668, 0.962], ["O", 0.6035, 0.8728, 0.6709], ["O", 0.3185, 0.8939, 0.6622], ["La", 0.1801, 0.7989, 0.7021], ["Dy", 0.0211, 0.214, 0.6284], ["O", 0.8106, 0.1187, 0.7079], ["O", 0.1841, 0.8515, 0.6088], ["O", 0.8724, 0.3086, 0.7629]]}, "structure_after_r2scan": {"lattice_angstrom": [[9.567, 5.524, 0.0], [-9.567, 5.524, 0.0], [0.0, 0.0, 49.37]], "sites_fractional": [["Ga", 0.0124, 0.5071, 0.5695], ["Ga", 0.167, 0.8366, 0.5708], ["Ga", 0.0029, 0.0039, 0.57], ["Ga", 0.1729, 0.3372, 0.5695], ["Ga", 0.3443, 0.6691, 0.5687], ["Ga", 0.3348, 0.1687, 0.5602], ["Ga", 0.5036, 0.5047, 0.5602], ["Ga", 0.6732, 0.8371, 0.5717], ["Ga", 0.5041, 0.9964, 0.5695], ["Ga", 0.6595, 0.3255, 0.5678], ["Ga", 0.8347, 0.6603, 0.5709], ["Ga", 0.8346, 0.1692, 0.5687], ["N", 0.1775, 0.675, 0.5559], ["N", 0.3376, 0.002, 0.5556], ["N", 0.1683, 0.1694, 0.5548], ["N", 0.3347, 0.4997, 0.554], ["N", 0.5084, 0.8342, 0.5553], ["N", 0.5006, 0.3365, 0.5529], ["N", 0.6727, 0.6701, 0.556], ["N", 0.8369, 0.003, 0.5559], ["N", 0.6661, 0.1633, 0.5548], ["N", 0.8346, 0.4945, 0.5564], ["N", 0.9991, 0.8329, 0.5567], ["N", 0.006, 0.3361, 0.5561], ["Ga", 0.168, 0.668, 0.5166], ["Ga", 0.3338, 0.997, 0.5155], ["Ga", 0.1638, 0.1667, 0.5151], ["Ga", 0.331, 0.4999, 0.5147], ["Ga", 0.5019, 0.8336, 0.5164], ["Ga", 0.5018, 0.3339, 0.5134], ["Ga", 0.671, 0.6711, 0.5157], ["Ga", 0.8334, 0.0004, 0.5167], ["Ga", 0.6667, 0.1653, 0.5159], ["Ga", 0.8344, 0.4998, 0.5167], ["Ga", 1.0, 0.8334, 0.517], ["Ga", 1.0, 0.3338, 0.5165], ["N", 0.0, 0.5, 0.5027], ["N", 0.1667, 0.8333, 0.5027], ["N", 0.0, 0.0, 0.5027], ["N", 0.1667, 0.3333, 0.5027], ["N", 0.3333, 0.6667, 0.5027], ["N", 0.3333, 0.1667, 0.5027], ["N", 0.5, 0.5, 0.5027], ["N", 0.6667, 0.8333, 0.5027], ["N", 0.5, 0.0, 0.5027], ["N", 0.6667, 0.3333, 0.5027], ["N", 0.8333, 0.6667, 0.5027], ["N", 0.8333, 0.1667, 0.5027], ["Ga", 0.0, 0.5, 0.4631], ["Ga", 0.1667, 0.8333, 0.4631], ["Ga", 0.0, 0.0, 0.4631], ["Ga", 0.1667, 0.3333, 0.4631], ["Ga", 0.3333, 0.6667, 0.4631], ["Ga", 0.3333, 0.1667, 0.4631], ["Ga", 0.5, 0.5, 0.4631], ["Ga", 0.6667, 0.8333, 0.4631], ["Ga", 0.5, 0.0, 0.4631], ["Ga", 0.6667, 0.3333, 0.4631], ["Ga", 0.8333, 0.6667, 0.4631], ["Ga", 0.8333, 0.1667, 0.4631], ["N", 0.1667, 0.6667, 0.4501], ["N", 0.3333, 1.0, 0.4501], ["N", 0.1667, 0.1667, 0.4501], ["N", 0.3333, 0.5, 0.4501], ["N", 0.5, 0.8333, 0.4501], ["N", 0.5, 0.3333, 0.4501], ["N", 0.6667, 0.6667, 0.4501], ["N", 0.8333, 1.0, 0.4501], ["N", 0.6667, 0.1667, 0.4501], ["N", 0.8333, 0.5, 0.4501], ["N", 0.0, 0.8333, 0.4501], ["N", 1.0, 0.3333, 0.4501], ["Ga", 0.1667, 0.6667, 0.4105], ["Ga", 0.3333, 1.0, 0.4105], ["Ga", 0.1667, 0.1667, 0.4105], ["Ga", 0.3333, 0.5, 0.4105], ["Ga", 0.5, 0.8333, 0.4105], ["Ga", 0.5, 0.3333, 0.4105], ["Ga", 0.6667, 0.6667, 0.4105], ["Ga", 0.8333, 1.0, 0.4105], ["Ga", 0.6667, 0.1667, 0.4105], ["Ga", 0.8333, 0.5, 0.4105], ["Ga", 0.0, 0.8333, 0.4105], ["Ga", 1.0, 0.3333, 0.4105], ["N", 0.0, 0.5, 0.3975], ["N", 0.1667, 0.8333, 0.3975], ["N", 0.0, 0.0, 0.3975], ["N", 0.1667, 0.3333, 0.3975], ["N", 0.3333, 0.6667, 0.3975], ["N", 0.3333, 0.1667, 0.3975], ["N", 0.5, 0.5, 0.3975], ["N", 0.6667, 0.8333, 0.3975], ["N", 0.5, 0.0, 0.3975], ["N", 0.6667, 0.3333, 0.3975], ["N", 0.8333, 0.6667, 0.3975], ["N", 0.8333, 0.1667, 0.3975], ["Ga", 0.0, 0.5, 0.3579], ["Ga", 0.1667, 0.8333, 0.3579], ["Ga", 0.0, 0.0, 0.3579], ["Ga", 0.1667, 0.3333, 0.3579], ["Ga", 0.3333, 0.6667, 0.3579], ["Ga", 0.3333, 0.1667, 0.3579], ["Ga", 0.5, 0.5, 0.3579], ["Ga", 0.6667, 0.8333, 0.3579], ["Ga", 0.5, 0.0, 0.3579], ["Ga", 0.6667, 0.3333, 0.3579], ["Ga", 0.8333, 0.6667, 0.3579], ["Ga", 0.8333, 0.1667, 0.3579], ["N", 0.1667, 0.6667, 0.3449], ["N", 0.3333, 1.0, 0.3449], ["N", 0.1667, 0.1667, 0.3449], ["N", 0.3333, 0.5, 0.3449], ["N", 0.5, 0.8333, 0.3449], ["N", 0.5, 0.3333, 0.3449], ["N", 0.6667, 0.6667, 0.3449], ["N", 0.8333, 1.0, 0.3449], ["N", 0.6667, 0.1667, 0.3449], ["N", 0.8333, 0.5, 0.3449], ["N", 0.0, 0.8333, 0.3449], ["N", 1.0, 0.3333, 0.3449], ["H", 0.3333, 1.0, 0.3243], ["H", 0.1667, 0.1667, 0.3243], ["H", 0.3333, 0.5, 0.3243], ["H", 0.5, 0.8333, 0.3243], ["H", 0.6667, 0.6667, 0.3243], ["H", 0.6667, 0.1667, 0.3243], ["H", 0.8333, 0.5, 0.3243], ["H", 0.0, 0.8333, 0.3243], ["H", 1.0, 0.3333, 0.3243], ["Ga", 0.9969, 0.5004, 0.9998], ["Ga", 0.1652, 0.8325, 0.0066], ["Ga", 0.9999, 0.9986, 0.0002], ["Ga", 0.1638, 0.3319, 0.9999], ["Ga", 0.3316, 0.6652, 0.9986], ["Ga", 0.3308, 0.1685, 0.9991], ["Ga", 0.4974, 0.4995, 0.9964], ["Ga", 0.6634, 0.8329, 0.9987], ["Ga", 0.4963, 0.9964, 0.9993], ["Ga", 0.6651, 0.3307, 0.9999], ["Ga", 0.8285, 0.6629, 0.9983], ["Ga", 0.8321, 0.166, 0.0067], ["N", 0.165, 0.6652, 0.0135], ["N", 0.3317, 0.0014, 0.0133], ["N", 0.1644, 0.1657, 0.0133], ["N", 0.3315, 0.4986, 0.0123], ["N", 0.4973, 0.8316, 0.0128], ["N", 0.4992, 0.3337, 0.0121], ["N", 0.6643, 0.6662, 0.0119], ["N", 0.8327, 0.9987, 0.0133], ["N", 0.6632, 0.1629, 0.0136], ["N", 0.8303, 0.499, 0.013], ["N", 0.9958, 0.8292, 0.0132], ["N", 0.998, 0.3347, 0.0137], ["Ga", 0.1672, 0.6651, 0.0531], ["Ga", 0.3348, 0.0022, 0.053], ["Ga", 0.1669, 0.167, 0.0523], ["Ga", 0.3343, 0.5001, 0.0516], ["Ga", 0.4997, 0.8327, 0.0519], ["Ga", 0.4999, 0.3346, 0.0516], ["Ga", 0.6655, 0.6657, 0.0514], ["Ga", 0.8328, 0.9979, 0.053], ["Ga", 0.6647, 0.1665, 0.0532], ["Ga", 0.8328, 0.5003, 0.0521], ["Ga", 0.9974, 0.8321, 0.053], ["Ga", 0.0016, 0.335, 0.0532], ["N", 0.0, 0.5, 0.0656], ["N", 0.1667, 0.8333, 0.0656], ["N", 0.0, 0.0, 0.0656], ["N", 0.1667, 0.3333, 0.0656], ["N", 0.3333, 0.6667, 0.0656], ["N", 0.3333, 0.1667, 0.0656], ["N", 0.5, 0.5, 0.0656], ["N", 0.6667, 0.8333, 0.0656], ["N", 0.5, 0.0, 0.0656], ["N", 0.6667, 0.3333, 0.0656], ["N", 0.8333, 0.6667, 0.0656], ["N", 0.8333, 0.1667, 0.0656], ["Ga", 0.0, 0.5, 0.1052], ["Ga", 0.1667, 0.8333, 0.1052], ["Ga", 0.0, 0.0, 0.1052], ["Ga", 0.1667, 0.3333, 0.1052], ["Ga", 0.3333, 0.6667, 0.1052], ["Ga", 0.3333, 0.1667, 0.1052], ["Ga", 0.5, 0.5, 0.1052], ["Ga", 0.6667, 0.8333, 0.1052], ["Ga", 0.5, 0.0, 0.1052], ["Ga", 0.6667, 0.3333, 0.1052], ["Ga", 0.8333, 0.6667, 0.1052], ["Ga", 0.8333, 0.1667, 0.1052], ["N", 0.1667, 0.6667, 0.1182], ["N", 0.3333, 1.0, 0.1182], ["N", 0.1667, 0.1667, 0.1182], ["N", 0.3333, 0.5, 0.1182], ["N", 0.5, 0.8333, 0.1182], ["N", 0.5, 0.3333, 0.1182], ["N", 0.6667, 0.6667, 0.1182], ["N", 0.8333, 1.0, 0.1182], ["N", 0.6667, 0.1667, 0.1182], ["N", 0.8333, 0.5, 0.1182], ["N", 0.0, 0.8333, 0.1182], ["N", 1.0, 0.3333, 0.1182], ["Ga", 0.1667, 0.6667, 0.1578], ["Ga", 0.3333, 1.0, 0.1578], ["Ga", 0.1667, 0.1667, 0.1578], ["Ga", 0.3333, 0.5, 0.1578], ["Ga", 0.5, 0.8333, 0.1578], ["Ga", 0.5, 0.3333, 0.1578], ["Ga", 0.6667, 0.6667, 0.1578], ["Ga", 0.8333, 1.0, 0.1578], ["Ga", 0.6667, 0.1667, 0.1578], ["Ga", 0.8333, 0.5, 0.1578], ["Ga", 0.0, 0.8333, 0.1578], ["Ga", 1.0, 0.3333, 0.1578], ["N", 0.0, 0.5, 0.1708], ["N", 0.1667, 0.8333, 0.1708], ["N", 0.0, 0.0, 0.1708], ["N", 0.1667, 0.3333, 0.1708], ["N", 0.3333, 0.6667, 0.1708], ["N", 0.3333, 0.1667, 0.1708], ["N", 0.5, 0.5, 0.1708], ["N", 0.6667, 0.8333, 0.1708], ["N", 0.5, 0.0, 0.1708], ["N", 0.6667, 0.3333, 0.1708], ["N", 0.8333, 0.6667, 0.1708], ["N", 0.8333, 0.1667, 0.1708], ["Ga", 0.0, 0.5, 0.2104], ["Ga", 0.1667, 0.8333, 0.2104], ["Ga", 0.0, 0.0, 0.2104], ["Ga", 0.1667, 0.3333, 0.2104], ["Ga", 0.3333, 0.6667, 0.2104], ["Ga", 0.3333, 0.1667, 0.2104], ["Ga", 0.5, 0.5, 0.2104], ["Ga", 0.6667, 0.8333, 0.2104], ["Ga", 0.5, 0.0, 0.2104], ["Ga", 0.6667, 0.3333, 0.2104], ["Ga", 0.8333, 0.6667, 0.2104], ["Ga", 0.8333, 0.1667, 0.2104], ["N", 0.1667, 0.6667, 0.2234], ["N", 0.3333, 1.0, 0.2234], ["N", 0.1667, 0.1667, 0.2234], ["N", 0.3333, 0.5, 0.2234], ["N", 0.5, 0.8333, 0.2234], ["N", 0.5, 0.3333, 0.2234], ["N", 0.6667, 0.6667, 0.2234], ["N", 0.8333, 1.0, 0.2234], ["N", 0.6667, 0.1667, 0.2234], ["N", 0.8333, 0.5, 0.2234], ["N", 0.0, 0.8333, 0.2234], ["N", 1.0, 0.3333, 0.2234], ["H", 0.3333, 1.0, 0.2441], ["H", 0.1667, 0.1667, 0.2441], ["H", 0.3333, 0.5, 0.2441], ["H", 0.5, 0.8333, 0.2441], ["H", 0.6667, 0.6667, 0.2441], ["H", 0.6667, 0.1667, 0.2441], ["H", 0.8333, 0.5, 0.2441], ["H", 0.0, 0.8333, 0.2441], ["H", 1.0, 0.3333, 0.2441], ["La", 0.3566, 0.2126, 0.81], ["O", 0.1332, 0.3153, 0.9637], ["O", 0.9653, 0.8283, 0.7949], ["La", 0.2446, 0.7126, 0.6313], ["O", 0.9325, 0.0481, 0.9092], ["O", 0.5878, 0.1638, 0.6551], ["O", 0.8609, 0.5373, 0.8249], ["O", 0.6742, 0.8542, 0.9622], ["O", 0.8704, 0.0309, 0.6534], ["O", 0.6063, 0.2823, 0.7085], ["La", 0.4881, 0.1349, 0.8683], ["Dy", 0.5809, 0.8856, 0.8239], ["O", 0.385, 0.2943, 0.6434], ["O", 0.7, 0.8482, 0.6083], ["La", 0.8509, 0.5242, 0.8717], ["O", 0.6397, 0.7478, 0.9084], ["Dy", 0.3644, 0.8772, 0.7593], ["Dy", 0.4677, 0.6912, 0.6933], ["O", 0.5979, 0.2922, 0.6023], ["O", 0.3629, 0.7879, 0.7173], ["O", 0.7775, 0.4872, 0.668], ["O", 0.4869, 0.9667, 0.6061], ["Dy", 0.18, 0.1983, 0.8748], ["O", 0.2289, 0.3464, 0.9096], ["La", 0.8974, 0.8418, 0.6331], ["La", 0.3823, 0.0871, 0.6283], ["O", 0.6789, 0.7881, 0.7139], ["O", 0.5122, 0.0359, 0.9074], ["O", 0.741, 0.5282, 0.7558], ["Dy", 0.8278, 0.8318, 0.9377], ["O", 0.1678, 0.6662, 0.7794], ["O", 0.8968, 0.7396, 0.8995], ["Dy", 0.9627, 0.5669, 0.7571], ["O", 0.2449, 0.0846, 0.9059], ["O", 0.9316, 0.8275, 0.6815], ["La", 0.1373, 0.7948, 0.8173], ["O", 0.1388, 0.142, 0.793], ["O", 0.6753, 0.3133, 0.9633], ["Dy", 0.0948, 0.9711, 0.7584], ["O", 0.4803, 0.7924, 0.7841], ["Dy", 0.1208, 0.8818, 0.8843], ["O", 0.7696, 0.0524, 0.7978], ["La", 0.5142, 0.0245, 0.6973], ["O", 0.7633, 0.0215, 0.8583], ["La", 0.7028, 0.5863, 0.8015], ["La", 0.2053, 0.5526, 0.8692], ["Dy", 0.8234, 0.4822, 0.9387], ["O", 0.2768, 0.9789, 0.7862], ["O", 0.5523, 0.0644, 0.8295], ["La", 0.3268, 0.5738, 0.7934], ["O", 0.2685, 0.9828, 0.7292], ["O", 0.3755, 0.6476, 0.6042], ["Dy", 0.1438, 0.1547, 0.9386], ["O", 0.3211, 0.6349, 0.9078], ["O", 0.3214, 0.1657, 0.9623], ["La", 0.8586, 0.3492, 0.6944], ["O", 0.0221, 0.0378, 0.6062], ["O", 0.9901, 0.7652, 0.7383], ["O", 0.0378, 0.5323, 0.6059], ["O", 0.0576, 0.2985, 0.8596], ["O", 0.7145, 0.773, 0.833], ["Dy", 0.5536, 0.3576, 0.6728], ["Dy", 0.8521, 0.9749, 0.6983], ["Dy", 0.7863, 0.1001, 0.7536], ["O", 0.9482, 0.3452, 0.654], ["La", 0.7665, 0.642, 0.7107], ["O", 0.2667, 0.97, 0.8503], ["O", 0.3595, 0.6782, 0.8349], ["O", 0.0064, 0.5522, 0.7159], ["O", 0.8311, 0.6596, 0.961], ["O", 0.5678, 0.058, 0.749], ["Dy", 0.6619, 0.9959, 0.6333], ["O", 0.828, 0.1839, 0.6058], ["Dy", 0.1554, 0.4868, 0.9378], ["O", 0.4927, 0.5003, 0.9598], ["Dy", 0.875, 0.202, 0.8853], ["O", 0.9974, 0.5019, 0.9633], ["O", 0.9973, 0.9808, 0.9638], ["Dy", 0.3794, 0.4856, 0.6317], ["O", 0.9616, 0.4344, 0.9073], ["La", 0.4928, 0.8367, 0.932], ["O", 0.2013, 0.3479, 0.6061], ["O", 0.9472, 0.0391, 0.7392], ["Dy", 0.491, 0.1697, 0.9382], ["Dy", 0.7947, 0.8585, 0.8749], ["O", 0.7541, 0.2872, 0.8638], ["O", 0.4527, 0.4616, 0.7942], ["La", 0.7608, 0.2574, 0.8167], ["La", 0.8141, 0.413, 0.6258], ["O", 0.6228, 0.3858, 0.9114], ["O", 0.3762, 0.2811, 0.8552], ["O", 0.3083, 0.5764, 0.6597], ["O", 0.09, 0.6808, 0.8652], ["La", 0.9367, 0.0036, 0.8161], ["O", 0.6034, 0.3199, 0.8012], ["O", 0.5394, 0.5352, 0.6853], ["O", 0.8202, 0.6374, 0.6074], ["O", 0.0209, 0.9734, 0.8597], ["La", 0.4862, 0.4997, 0.916], ["La", 0.5926, 0.2807, 0.7544], ["O", 0.4841, 0.0021, 0.9631], ["O", 0.3147, 0.6651, 0.9622], ["O", 0.5612, 0.8745, 0.6688], ["O", 0.2951, 0.908, 0.6622], ["La", 0.1409, 0.8002, 0.7012], ["Dy", 0.0062, 0.218, 0.6298], ["O", 0.7679, 0.1151, 0.7079], ["O", 0.1811, 0.8645, 0.6071], ["O", 0.8312, 0.3173, 0.7618]]}, "definitions": "The barrier for holes is the channel's valence edge less the insulator's, and that for electrons is the insulator's conduction edge less the channel's. By our own rule, the glass's valence edge passes over one filled level for every 20 anions, which in oxides usually puts it 0.2 to 0.7 eV under the highest, and with nitrogen can put it further. Its conduction edge passes over up to as many empty levels that are spread over fewer than ten atoms.", "run_times": ["r²SCAN and HSE06 on the channel's crystal in our DFT code (4 atoms): 11 s on 16 vCPUs (Intel Xeon).", "melt, quench and vibrations of the glass with PET-MAD, 6 runs (95 atoms): 1,650 to 1,878 s each on 4 vCPUs (AMD EPYC).", "r²SCAN relaxation of the glass in our DFT code, 6 runs (95 atoms): 185 to 616 s each on 16 vCPUs (AMD EPYC, Intel Xeon).", "levels of the glass in our DFT code, once with HSE06 and twice with dielectric-dependent PBE0, 6 runs (95 atoms): 263 to 731 s each on 16 vCPUs (AMD EPYC, Intel Xeon).", "melt and quench of the insulator on the channel with PET-MAD, 10 runs (277 atoms): 744 to 3,292 s each on 16 vCPUs (AMD EPYC, Intel Xeon).", "r²SCAN relaxation of the stack in our DFT code, 10 runs (367 atoms): 502 to 929 s each on 16 vCPUs (AMD EPYC, Intel Xeon)."]}